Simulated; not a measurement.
{"formula": "K2Na2LiReO6", "space_group": "C2/m", "property": "electric field gradients and quadrupole couplings", "method": {"name": "r²SCAN", "program": "dft", "known_error": "In our tests on 74 crystals, 83 quadrupole couplings of various elements lay typically 10% from the measured ones, and within 25% four times in five, though small ones can be far off."}, "notes": ["The gradients are for atoms at rest. Vzz is the tensor's principal value of largest size. A coupling is the size of eQVzz/h, for the isotope's tabulated quadrupole moment Q (Stone, IAEA, INDC(NDS)-0833, 2021). A site's number counts its element's sites in the structure's order. The gradients are calculated with harder PAW data than usual, which can change the gradients at elements other than Re by about a tenth.", "Spin–orbit coupling is left out, which can move the gradients at and beside Re. In our tests it moved some heavy elements' by next to nothing, and Bi's in Bi₂Se₃ by over half.", "The remaining notes are on the crystal's structure and ground state.", "The gap in r²SCAN is typically 20 to 30% too narrow, by our tests."], "caution": "Some of these results are doubtful; see the notes after them.", "values": {"sites": {"K": {"Vzz_1e21_V_per_m2": 4.03, "asymmetry": 0.1, "isotope": "39K", "quadrupole_coupling_size_MHz": 5.87, "highest_NQR_line_MHz": 2.94}, "Na": {"Vzz_1e21_V_per_m2": 1.24, "asymmetry": 0.86, "isotope": "23Na", "quadrupole_coupling_size_MHz": 3.12, "highest_NQR_line_MHz": 1.74}, "Li": {"Vzz_1e21_V_per_m2": 0.33, "asymmetry": 0.34, "isotope": "7Li", "quadrupole_coupling_size_MHz": 0.32, "highest_NQR_line_MHz": 0.163}, "Re": {"Vzz_1e21_V_per_m2": -16.8, "asymmetry": 0.54, "Vzz_axis": "towards a neighbouring O", "isotope": "187Re", "quadrupole_coupling_size_MHz": 786, "highest_NQR_line_MHz": 224}, "O1": {"Vzz_1e21_V_per_m2": 1.16, "asymmetry": 0.74, "isotope": "17O", "quadrupole_coupling_size_MHz": 0.72, "highest_NQR_line_MHz": 0.199}, "O2": {"Vzz_1e21_V_per_m2": -2.27, "asymmetry": 0.7, "isotope": "17O", "quadrupole_coupling_size_MHz": 1.41, "highest_NQR_line_MHz": 0.391}}}, "structure": {"cell": {"a": 5.68, "b": 10.198, "c": 6.22, "beta": 118.12}, "sites": [["K", "4g", 0, 0.3254, 0], ["Na", "4h", 0, 0.168, 0.5], ["Li", "2a", 0, 0, 0], ["Re", "2d", 0, 0.5, 0.5], ["O", "4i", 0.3058, 0, 0.6712], ["O", "8j", 0.2339, 0.3702, 0.7145]], "relaxed_in": "r²SCAN", "starting_structure": "a calculated one from the Open Quantum Materials Database"}, "ground_state": {"method": "r²SCAN", "program": "dft", "energy_above_hull_meV_per_atom": 59, "magnetic_order": "none"}, "notes_on_the_results": {"notes": ["By Löwdin's projections, Re's d orbitals hold 4.51 electrons, and dxy + dx²−y² − (dxz + dyz)/2 − dz² is −0.04, with z along the axis of Vzz. These counts move charge from anions to cations, so they compare only between sites with like neighbours, and to about 0.03 electron. A positive imbalance makes Vzz more positive, but uneven p orbitals, which aren't counted, often outweigh it.", "Where the asymmetry is near 1, Vzz's sign and axis say little."]}, "run_times": {"this_property": ["r²SCAN single point with electric field gradients (12 atoms, 240 k-points, 800 eV cutoff): 45 s on 4 vCPUs (Intel Xeon).", "r²SCAN single point (12 atoms, 240 k-points): 21 s on 4 vCPUs (Intel Xeon).", "Together these used 4.4 vCPU-minutes."]}}